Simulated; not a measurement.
{"formula": "C4H6N2O4", "space_group": "P-1", "property": "Bader charges", "method": {"name": "r²SCAN+rVV10, with Bader's analysis of the density", "program": "our DFT code", "known_error": "In our tests on over 100 crystals, our DFT code's and VASP's mean charges of an element differed by 0.01 e in the median, and by about 0.3 e at most, in perchlorates, where our DFT code's match a calculation with all the electrons."}, "notes": ["Sites are numbered by element in the order of the structure's list, and are given only where an element's atoms differ by 0.05 e or more.", "A Bader charge is not an oxidation state: in a salt it's usually smaller, and in an alloy it also counts how the atoms share the space.", "Our own script averages the atoms' charges, and gives any maximum of the density on a bond between two like atoms of a non-metal or metalloid to those atoms.", "The remaining notes are on the crystal's structure and ground state.", "In a crystal of molecules, the gap in r²SCAN+rVV10 was typically 35 to 45% narrower than by G₀W₀ in our tests."], "structure": {"cell": {"a": 5.39, "b": 7, "c": 8.093, "alpha": 69.3, "beta": 87.58, "gamma": 73.84}, "sites": [["C", "2i", 0.0056, 0.3929, 0.249], ["C", "2i", 0.092, 0.5955, 0.2068], ["C", "2i", 0.3358, 0.7574, 0.5885], ["C", "2i", 0.382, 0.783, 0.0648], ["H", "2i", 0.0926, 0.9446, 0.7027], ["H", "2i", 0.2275, 0.9203, 0.9868], ["H", "2i", 0.268, 0.4776, 0.6064], ["H", "2i", 0.3402, 0.0472, 0.5906], ["H", "2i", 0.4313, 0.8045, 0.185], ["H", "2i", 0.4517, 0.2443, 0.0131], ["O", "2i", 0.0218, 0.2615, 0.7431], ["O", "2i", 0.1099, 0.2537, 0.1905], ["O", "2i", 0.2954, 0.5927, 0.1115], ["O", "2i", 0.4734, 0.277, 0.4996], ["N", "2i", 0.1986, 0.6047, 0.6466], ["N", "2i", 0.252, 0.928, 0.6328]], "relaxed_in": "r²SCAN+rVV10", "starting_structure": "a measured one from the Crystallography Open Database"}, "values": {"mean_charges_e": {"C": 1.42, "H": 0.3, "O": -1.21, "N": -1.32}, "charges_of_unlike_sites_e": {"C1": 1.57, "C2": 1.71, "C3": 2.03, "C4": 0.36, "H1": 0.5, "H2": 0.07, "H3": 0.52, "H4": 0.52, "H5": 0.08, "H6": 0.11, "O1": -1.22, "O2": -1.2, "O3": -1.14, "O4": -1.27}, "mean_basin_volumes_Å3": {"C": 5.7, "H": 4.1, "O": 15.5, "N": 13.8}}, "ground_state": {"method": "r²SCAN+rVV10", "program": "our DFT code", "energy_above_hull_meV_per_atom": 151, "magnetic_order": "none"}, "notes_on_the_results": {"notes": ["The remaining notes are on the crystal's structure and ground state.", "Its volume ends 6% smaller than in the measured structure from which it began. The calculation leaves out thermal and zero-point expansion."]}, "run_times": {"this_property": ["Our DFT code, r²SCAN+rVV10 single point with Bader charges (32 atoms, 140 k-points): 16 s on 16 vCPUs (AMD EPYC)."]}}